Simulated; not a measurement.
{"formula": "Sr2Pd3As5", "space_group": "Ibam", "property": "plasma frequency and Fermi velocity", "method": {"name": "r²SCAN", "program": "The DFT code and BoltzTraP2 26.3.1", "known_error": "In our tests on 28 metals, its plasma frequencies missed the measured ones by 13% in the median and were mostly too high, most of all in the magnets Fe and FeSn, at 1.7 and 2.6 times the measured."}, "notes": ["BoltzTraP2 interpolated the bands from 1619 irreducible k-points. The sums over the Fermi surface are at 300 K, without spin–orbit coupling. The plasma frequency is Drude's, unscreened. All electrons are taken to have one mean free path λ, which isn't calculated. Correlations that make electrons heavier are left out."], "values": {"plasma_frequency_eV": 2.7, "rms_fermi_velocity_1e5_m_per_s": 3.6, "resistivity_times_mean_free_path_1e-16_ohm_m2": 27.0, "lowest_plasma_frequency_eV": 1.95, "highest_plasma_frequency_eV": 3.52, "resistivity_times_mean_free_path_along_best_axis_1e-16_ohm_m2": 16.8, "resistivity_times_mean_free_path_along_worst_axis_1e-16_ohm_m2": 46.3}, "structure": {"cell": {"a": 10.287, "b": 12.083, "c": 6.634}, "sites": [["Sr", "8j", 0.2321, 0.3739, 0], ["Pd", "4a", 0, 0, 0.25], ["Pd", "8j", 0.1036, 0.6403, 0], ["As", "4b", 0.5, 0, 0.25], ["As", "8g", 0, 0.2221, 0.25], ["As", "8j", 0.1517, 0.1097, 0]], "relaxed_in": "r²SCAN", "starting_structure": "a calculated one from the Alexandria database"}, "ground_state": {"method": "r²SCAN", "program": "dft", "energy_above_hull_meV_per_atom": 81, "magnetic_order": "none"}, "notes_on_the_results": {"notes": ["The plasma frequency is 3.52 eV along c, 2.38 along b and 1.95 along a, with a root mean square of 2.70. On their own k-mesh, these sums have 0.44 states per eV and atom at the Fermi level.", "The resistivity times λ is 16.8 × 10⁻¹⁶ Ω m² along c, 33.3 along b and 46.3 along a, with a harmonic mean of 27.0."]}, "run_times": {"this_property": ["r²SCAN single point with band energies, 10 runs (20 atoms, 144 k-points): from 23 s (bands at 38 k-points) to 4.2 min (bands at 698 k-points) on 16 vCPUs (Intel Xeon), summing to 19 min.", "BoltzTraP2, band interpolation and Boltzmann transport, 5 runs (20 atoms, 6 bands): from 3 s (38 irreducible k-points) to 11 s (1,619 irreducible k-points) on 4 vCPUs (AMD EPYC), summing to 24 s.", "Together these used 5.2 vCPU-hours."]}}